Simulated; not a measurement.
{"formula": "Ba5Si2As", "space_group": "I4/mcm", "property": "vacancy", "of": {"defect": "Ba vacancy", "site": ["Ba", "4c", 0, 0, 0], "charge": 0}, "method": {"name": "r²SCAN supercell, relaxed in a fixed cell", "program": "dft", "known_error": "In 25 pure metals the vacancy's energy was 0.3 eV from the measured one on average and up to 1.1 eV off; no alloy or metallic compound was checked, and of magnetic compounds only two oxides, whose O vacancies were 0.3 and 0.9 eV too high."}, "notes": ["It is in a ferromagnetic supercell of 64 atoms that repeats every 12.2 Å.", "In the compound the chemical potential of Ba is at most its element's, and wherever it is lower, the vacancy costs less by as much.", "An element's sites are numbered in the order in which the structure lists them.", "The remaining notes are on the crystal's structure and ground state.", "r²SCAN can give a metal moments that are too large, or that the real one lacks, and can choose the wrong order."], "caution": "Some of these results are doubtful; see the notes after them.", "values": {"formation_energy_with_its_atom_put_in_its_element_eV": 0.42, "the_same_with_no_atom_moved_eV": 1.57, "element_as": "bcc Ba (space group Im-3m)", "change_of_net_moment_muB": -1.2}, "structure": {"cell": {"a": 8.606, "c": 15.913}, "sites": [["Ba", "4c", 0, 0, 0], ["Ba", "16l", 0.1778, 0.6778, 0.1443], ["Si", "8h", 0.3977, 0.8977, 0], ["As", "4a", 0, 0, 0.25]], "relaxed_in": "r²SCAN", "starting_structure": "a calculated one from the Alexandria database"}, "ground_state": {"method": "r²SCAN", "program": "dft", "energy_above_hull_meV_per_atom": 22, "magnetic_order": "ferromagnetic", "kind_of_order_is_decided_in_this_method": false}, "notes_on_the_results": {"notes": ["Another defect let the crystal relax to a form that is 6 meV per atom lower, so the crystal is unstable at 0 K, and these numbers are for the undistorted form.", "Of the sites that DFT relaxed, the cheapest is Ba1. The energy with no atom moved is rough, since it adds the gain by relaxing as found on the relaxation's coarser k-points.", "Relaxing moves the nearest atoms: 4 Si by 0.18 Å outwards; 8 Ba by 0.29 Å inwards; 2 As by 0.22 Å outwards.", "The defect shifts the Fermi level of so small a cell, so the energy can lie 0.5 eV above a lone defect's.", "The final run's finer k-points raised the vacancy's energy by 0.15 eV, which is included. A learned potential (PET-OMat) finds the crystal itself ready to distort, which may be its own error, so DFT started from the undistorted crystal. Other minima weren't looked for, and one may be lower. Also relaxed: Ba2, 0.29 eV higher (its largest move is Ba's 1.27 Å and its shortest new contact is As–Ba at 3.30 Å). That comparison is only on the relaxation's coarser k-points.", "The remaining notes are on the crystal's structure and ground state.", "The magnetic order is undecided, since a rougher run with opposed spins, which are slight within the atomic spheres, ended near or below parallel spins and wasn't followed up."]}, "run_times": {"this_property": ["The learned potential PET-OMat, relaxations of a supercell with a vacancy (63 atoms, 2 defect positions): 46 s on 16 vCPUs (AMD EPYC).", "r²SCAN relaxation in a fixed cell, 3 runs (4 k-points, spin-polarised): from 43 s (64 atoms, 4 steps) to 2.5 min (63 atoms, 9 steps) on 16 vCPUs, summing to 4.6 min.", "r²SCAN single point, 7 runs (spin-polarised): from 12 s (16 atoms, 108 k-points) to 56 s (63 atoms, 4 k-points) on 16 vCPUs, summing to 3.9 min.", "r²SCAN single point (16 atoms, 16 k-points, spin-polarised): 12 s on 4 vCPUs (AMD EPYC).", "Together these used 2.5 vCPU-hours.", "Its runs, timed or not, include those on the perfect crystal, but not any shared ones behind its element's energy."]}}